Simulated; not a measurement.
{"material": "amorphous SiO₂/largely crystalline HfO₂ with an oxide layer of 50% P and 50% U", "family": "dipole layers between amorphous silica and largely crystalline hafnia", "design": {"dopant": "U", "codopant": "P", "share": 50}, "added_cations_1e14_per_cm2": {"P": 3.63, "U": 3.63}, "method": "Learned potentials made this structure. NEP89 quenched the two films, and PET-MAD relaxed them, and then, with every mass set to 25 u, melted the middle of the stack at 5000 K, held it at 3200 K for 4.5 ps, cooled it to 1400 K in 9 ps and then to 100 K, and relaxed it. r²SCAN at 500 eV (PAW, Γ point, dipole correction) then relaxed it for up to 12 steps, towards 0.12 eV/Å. Atoms tagged 0 stayed where the potentials put them, and those tagged 2 moved as one body. The undoped stacks' and crystalline oxides' values were calculated beforehand in the DFT code, with the same PAW files. A threshold shift is the vacuum step of a blank, which is the same stack with a layer of HfO₂, less this stack's. In trials with P alone, no chain of bonds joined the silica to the hafnia in 3 of 16 cells. The shift of such a cell is that of two separate faces with the oxide between them, and not of a bonded gate stack.", "check_against_measurements": "This method missed its check: for six elements, differences between mean shifts were 0.32 V off, where 0.25 was allowed and predicting no change gives 0.44. That supports a large change's direction, and not its size. The other quantities are unchecked. No measured shift was compared for P. No measured shift was compared for U.", "limits": "There is no silicon channel, gate metal or fixed charge, and the layer was put at the interface by hand. The potentials have no explicit long-range electrostatics. PET-MAD's energies favour large dipoles more than r²SCAN's do, so it probably exaggerates differences between layers. The slab's free faces can set its gap. The melt's height is fixed by an assumed volume for each oxide, which the added thickness mostly repeats.", "note": "This is one small glass. Its step scatters from glass to glass by 0.6 to 1.2 V, depending on the layer, so only the mean of many is a prediction. A state's shares are as the DFT code divides it among the atoms, and another division would give other shares.", "zero_of_the_shifts": "The blank only adds HfO₂ to HfO₂, which should shift nothing, yet its vacuum step lies 0.26 ± 0.05 V from that of the stack with no layer, for an unknown cause. So the zero of these shifts is unsure by about that much, and those from the blank were mostly more negative than the measured ones.", "threshold_shift_of_all_cells_V": {"mean": -0.467, "standard_error": 0.073, "cells": 119, "mean_from_the_stack_with_no_layer": -0.19}, "r2SCAN": {"vacuum_step_hafnia_less_silica_eV": -1.533, "slab_gap_eV": 0.979, "highest_filled_state_shares": {"O": 0.95, "Si": 0.05, "Hf": 0.0, "U": 0.0, "P": 0.0}, "lowest_empty_state_shares": {"O": 0.1, "Si": 0.0, "Hf": 0.0, "U": 0.9, "P": 0.0}, "threshold_shift_V": 0.535, "largest_force_left_eV_per_angstrom": 0.105, "dopants": {"P": {"effective_coordination_number": 3.93, "oxygen_bond_angstrom": 1.534, "share_of_its_oxygens_on_Si": 0.2, "share_of_its_oxygens_on_Hf": 0.6}, "U": {"effective_coordination_number": 3.5, "oxygen_bond_angstrom": 1.943, "share_of_its_oxygens_on_Si": 0.29, "share_of_its_oxygens_on_Hf": 0.35}}, "Si_O_Si_bridges": 43, "oxygens_on_one_Si": 11, "O_O_bonds": 0}, "structure_from_the_learned_potentials": {"cell_angstrom": [10.5, 10.5, 31.0], "elements": "O O Si Si Si Si O Si O O O Si O O O O O O O O Si Si Si Si O O O O O O O Si O O O O O O Si O Si O O O Si Si Si Si O O Si Si Si O O O Si O O O O O O Si Si Si O O O O O O Hf O O O Hf O Hf O O Hf Hf O Hf O O O O Hf O Hf Hf O O O O O O O O O O O O O O O O Hf O O Hf Hf O Hf O O O O Hf Hf Hf O Hf Hf Hf Hf O O O O O O Hf O O O O Hf Hf O O Hf O O O U O O O O O O O O O U O O O O U P O P P O P O U O O O", "tags": "010000111110011101010010010000100010011011011011111011111011000100110000112111222221222122211122112221212111111212222112121212211211222112112121111111111111111111111111111111", "positions_angstrom": [[1.488, 1.186, 7.284], [3.628, 1.372, 10.324], [5.208, 3.607, 6.628], [2.001, 6.512, 8.849], [0.108, 1.765, 7.979], [2.524, 10.424, 7.058], [10.394, 3.192, 11.485], [7.407, 0.852, 12.4], [0.738, 1.167, 20.182], [1.389, 2.877, 16.147], [6.282, 2.046, 12.277], [10.142, 4.735, 8.279], [2.964, 9.984, 8.577], [9.67, 10.45, 10.468], [3.039, 9.918, 12.386], [7.212, 0.342, 13.957], [0.076, 7.246, 5.485], [8.644, 8.02, 10.859], [6.92, 10.474, 6.497], [5.168, 10.06, 15.772], [5.449, 0.636, 6.831], [6.545, 5.991, 6.77], [4.183, 4.704, 13.703], [3.738, 6.014, 6.493], [5.057, 3.62, 8.245], [6.435, 3.764, 10.353], [7.717, 6.801, 6.014], [5.443, 2.107, 6.151], [2.614, 6.814, 5.661], [1.752, 9.341, 6.127], [2.378, 6.848, 10.389], [5.653, 4.68, 9.308], [9.348, 0.839, 7.469], [1.266, 7.563, 7.853], [4.75, 9.534, 10.483], [9.539, 5.99, 7.458], [3.376, 6.123, 8.078], [4.37, 7.48, 11.937], [9.434, 4.43, 11.215], [9.103, 8.836, 6.6], [4.401, 9.059, 11.98], [0.286, 1.824, 9.56], [10.342, 3.314, 7.498], [8.787, 1.562, 12.08], [6.612, 3.62, 11.949], [9.23, 7.217, 6.414], [2.77, 2.378, 15.483], [6.168, 9.749, 14.551], [4.569, 5.396, 10.309], [9.166, 4.532, 9.59], [10.153, 1.503, 11.09], [4.172, 0.146, 9.456], [3.603, 6.236, 11.28], [8.076, 4.251, 12.143], [9.992, 5.896, 11.71], [8.291, 7.092, 13.353], [9.422, 7.348, 12.113], [7.96, 9.428, 8.694], [4.535, 5.701, 15.017], [7.218, 10.172, 11.289], [6.523, 4.466, 6.202], [3.907, 4.44, 6.065], [3.986, 0.092, 6.311], [8.378, 9.542, 10.289], [1.427, 7.761, 6.236], [8.323, 10.082, 7.267], [5.564, 4.393, 12.941], [3.205, 5.462, 12.673], [5.176, 6.732, 6.303], [1.083, 5.178, 8.889], [6.45, 5.825, 8.421], [5.37, 0.556, 8.45], [7.486, 3.767, 21.162], [2.478, 0.183, 21.837], [7.615, 4.265, 23.693], [9.88, 0.431, 14.179], [7.814, 6.802, 21.337], [9.25, 5.383, 21.936], [7.616, 8.046, 25.072], [0.62, 6.799, 23.49], [4.115, 4.271, 23.702], [5.866, 5.382, 23.976], [4.113, 8.049, 25.078], [0.617, 4.984, 19.918], [5.866, 0.138, 23.985], [0.615, 4.27, 23.702], [9.365, 1.5, 25.465], [5.498, 3.055, 21.367], [2.364, 1.505, 25.472], [4.115, 2.801, 25.096], [5.865, 1.502, 25.462], [4.166, 4.796, 21.154], [7.489, 10.106, 21.281], [2.738, 3.004, 21.311], [2.365, 9.197, 25.509], [2.365, 3.95, 25.515], [4.585, 8.853, 18.597], [4.13, 4.12, 19.32], [9.362, 3.945, 25.514], [0.618, 9.524, 23.692], [4.108, 1.552, 23.509], [9.519, 7.848, 21.126], [2.364, 6.755, 25.456], [9.373, 10.441, 21.894], [7.614, 1.547, 23.507], [4.421, 1.272, 19.22], [1.551, 7.04, 18.38], [1.815, 8.582, 15.077], [6.092, 5.437, 21.851], [7.985, 5.883, 17.806], [9.299, 7.271, 18.034], [4.103, 6.8, 23.492], [0.564, 0.888, 18.19], [0.617, 8.047, 25.077], [5.867, 9.193, 25.504], [2.365, 0.143, 23.99], [7.615, 9.52, 23.686], [0.246, 9.568, 19.114], [1.656, 8.117, 21.025], [4.113, 9.524, 23.692], [0.627, 6.519, 21.327], [0.615, 2.8, 25.097], [5.062, 2.94, 18.174], [9.366, 6.75, 25.444], [4.272, 0.04, 17.505], [9.365, 5.381, 23.976], [2.365, 5.387, 23.981], [4.051, 1.458, 21.355], [5.766, 0.348, 21.869], [5.868, 3.947, 25.515], [7.083, 2.836, 19.146], [1.116, 2.915, 18.665], [5.863, 6.753, 25.443], [0.617, 1.552, 23.51], [7.615, 2.798, 25.093], [2.388, 5.498, 21.88], [2.321, 0.006, 17.578], [9.364, 9.19, 25.502], [10.481, 9.945, 16.645], [0.701, 3.116, 20.785], [9.367, 0.137, 23.985], [3.536, 3.38, 14.402], [7.613, 6.794, 23.488], [0.689, 9.806, 21.162], [4.348, 6.864, 17.217], [5.727, 4.723, 17.05], [2.634, 3.179, 11.889], [2.859, 1.463, 12.268], [9.376, 4.446, 17.583], [7.892, 6.271, 15.742], [5.34, 9.393, 13.223], [9.558, 8.097, 15.256], [0.895, 0.896, 12.053], [6.478, 7.223, 18.362], [7.696, 5.326, 19.828], [2.418, 1.102, 14.521], [9.217, 2.859, 21.102], [0.564, 8.24, 17.406], [6.5, 1.355, 17.399], [4.458, 6.631, 19.828], [7.045, 8.443, 15.045], [9.051, 1.574, 17.956], [0.904, 4.58, 17.533], [8.24, 7.462, 14.86], [0.736, 5.94, 16.276], [5.001, 7.386, 18.659], [4.454, 5.46, 16.546], [6.75, 8.388, 20.976], [7.619, 1.505, 18.448], [7.525, 0.35, 19.448], [0.649, 9.724, 14.244], [3.929, 2.046, 16.651], [3.234, 4.659, 16.912], [0.04, 8.341, 12.73]]}, "structure_after_r2SCAN": {"cell_angstrom": [10.5, 10.5, 31.0], "elements": "O O Si Si Si Si O Si O O O Si O O O O O O O O Si Si Si Si O O O O O O O Si O O O O O O Si O Si O O O Si Si Si Si O O Si Si Si O O O Si O O O O O O Si Si Si O O O O O O Hf O O O Hf O Hf O O Hf Hf O Hf O O O O Hf O Hf Hf O O O O O O O O O O O O O O O O Hf O O Hf Hf O Hf O O O O Hf Hf Hf O Hf Hf Hf Hf O O O O O O Hf O O O O Hf Hf O O Hf O O O U O O O O O O O O O U O O O O U P O P P O P O U O O O", "tags": "010000111110011101010010010000100010011011011011111011111011000100110000112111222221222122211122112221212111111212222112121212211211222112112121111111111111111111111111111111", "positions_angstrom": [[1.488, 1.186, 7.284], [3.603, 1.419, 10.257], [5.208, 3.607, 6.628], [2.001, 6.512, 8.849], [0.108, 1.765, 7.979], [2.524, 10.424, 7.058], [10.558, 3.209, 11.497], [7.532, 0.893, 12.292], [1.461, 1.396, 19.918], [1.785, 2.676, 16.258], [6.37, 2.066, 12.167], [10.142, 4.735, 8.279], [2.964, 9.984, 8.577], [9.838, 10.424, 10.484], [3.244, 9.931, 12.456], [7.331, 0.437, 13.846], [0.076, 7.246, 5.485], [8.862, 8.015, 10.747], [6.92, 10.474, 6.497], [5.506, 10.053, 15.694], [5.449, 0.636, 6.831], [6.545, 5.991, 6.77], [4.302, 4.796, 13.618], [3.738, 6.014, 6.493], [5.057, 3.62, 8.245], [6.526, 3.815, 10.313], [7.717, 6.801, 6.014], [5.443, 2.107, 6.151], [2.614, 6.814, 5.661], [1.752, 9.341, 6.127], [2.384, 6.875, 10.38], [5.653, 4.68, 9.308], [9.348, 0.839, 7.469], [1.266, 7.563, 7.853], [4.845, 9.641, 10.525], [9.539, 5.99, 7.458], [3.376, 6.123, 8.078], [4.465, 7.486, 11.818], [9.555, 4.405, 11.198], [9.103, 8.836, 6.6], [4.574, 9.049, 11.994], [0.332, 1.854, 9.542], [10.342, 3.314, 7.498], [8.889, 1.633, 11.96], [6.727, 3.652, 11.892], [9.23, 7.217, 6.414], [3.13, 2.368, 15.428], [6.463, 9.734, 14.457], [4.544, 5.344, 10.299], [9.195, 4.492, 9.598], [10.305, 1.524, 11.073], [4.172, 0.146, 9.456], [3.623, 6.26, 11.232], [8.192, 4.259, 12.131], [10.166, 5.86, 11.629], [8.616, 7.242, 13.243], [9.696, 7.352, 11.96], [7.96, 9.428, 8.694], [4.708, 5.848, 14.854], [7.367, 10.162, 11.247], [6.523, 4.466, 6.202], [3.907, 4.44, 6.065], [3.986, 0.092, 6.311], [8.529, 9.544, 10.241], [1.427, 7.761, 6.236], [8.323, 10.082, 7.267], [5.661, 4.428, 12.854], [3.252, 5.515, 12.642], [5.176, 6.732, 6.303], [1.083, 5.178, 8.889], [6.45, 5.825, 8.421], [5.37, 0.556, 8.45], [8.15, 3.934, 20.935], [3.184, 0.39, 21.562], [8.339, 4.485, 23.406], [9.92, 0.088, 13.771], [8.536, 6.99, 21.091], [10.009, 5.601, 21.656], [8.34, 8.266, 24.785], [1.344, 7.019, 23.204], [4.84, 4.491, 23.416], [6.59, 5.601, 23.689], [4.838, 8.269, 24.791], [1.285, 5.267, 19.656], [6.59, 0.357, 23.698], [1.34, 4.49, 23.415], [10.089, 1.72, 25.178], [6.219, 3.215, 21.199], [3.089, 1.725, 25.185], [4.839, 3.021, 24.809], [6.59, 1.722, 25.176], [4.868, 4.952, 20.93], [8.205, 10.258, 20.991], [3.462, 3.205, 21.06], [3.09, 9.417, 25.222], [3.09, 4.169, 25.228], [5.147, 8.932, 18.45], [4.979, 4.219, 19.114], [10.086, 4.165, 25.227], [1.342, 9.744, 23.406], [4.832, 1.772, 23.222], [10.218, 8.114, 20.954], [3.088, 6.974, 25.169], [10.072, 10.701, 21.611], [8.338, 1.767, 23.22], [5.043, 1.392, 18.977], [2.178, 7.317, 17.941], [2.149, 8.693, 14.956], [6.806, 5.632, 21.581], [8.606, 6.04, 17.637], [9.993, 7.34, 17.851], [4.828, 7.02, 23.205], [1.149, 1.278, 17.903], [1.342, 8.267, 24.79], [6.592, 9.413, 25.217], [3.09, 0.363, 23.703], [8.34, 9.74, 23.399], [0.692, 9.854, 18.832], [2.336, 8.372, 20.588], [4.838, 9.744, 23.406], [1.349, 6.794, 21.069], [1.339, 3.02, 24.81], [5.694, 3.034, 17.846], [10.091, 6.97, 25.157], [4.707, 0.096, 17.41], [10.09, 5.601, 23.689], [3.089, 5.607, 23.694], [4.77, 1.639, 21.097], [6.493, 0.51, 21.578], [6.593, 4.167, 25.228], [7.696, 3.016, 18.902], [1.686, 3.218, 18.581], [6.588, 6.973, 25.156], [1.341, 1.772, 23.223], [8.34, 3.018, 24.806], [3.066, 5.7, 21.595], [2.772, -0.013, 17.418], [10.088, 9.41, 25.215], [10.958, 10.233, 16.338], [1.395, 3.335, 20.631], [10.091, 0.357, 23.698], [3.682, 3.485, 14.354], [8.338, 7.014, 23.202], [1.367, 10.054, 20.871], [4.834, 6.948, 17.057], [6.136, 4.774, 16.655], [2.778, 3.203, 11.85], [3.112, 1.516, 12.246], [9.92, 4.549, 17.374], [8.35, 6.365, 15.601], [5.608, 9.209, 13.2], [10.001, 8.183, 15.118], [1.124, 0.964, 12.016], [7.007, 7.281, 18.109], [8.393, 5.507, 19.61], [2.733, 1.142, 14.42], [9.908, 3.067, 20.85], [1.103, 8.608, 17.182], [7.154, 1.569, 17.104], [5.026, 6.726, 19.643], [7.5, 8.583, 15.002], [9.667, 1.814, 17.706], [1.408, 4.889, 17.432], [8.653, 7.576, 14.746], [1.228, 5.924, 15.956], [5.548, 7.466, 18.457], [4.845, 5.554, 16.367], [7.478, 8.545, 20.618], [8.235, 1.709, 18.186], [8.16, 0.541, 19.166], [0.929, 9.705, 13.964], [4.396, 2.07, 16.456], [3.654, 4.753, 16.854], [0.424, 8.252, 12.503]]}, "run_times": ["melt and quench of 2 cells with the learned potential PET-MAD, 64 runs (174 atoms): 2,369 to 5,615 s each on 4 vCPUs (AMD EPYC, Intel Xeon).", "r²SCAN relaxation, 128 runs (174 atoms): 483 to 8,116 s each on 16 vCPUs (AMD EPYC, Intel Xeon).", "HSE06 single point, 4 runs (174 atoms): 619 to 844 s each on 16 vCPUs (AMD EPYC)."]}